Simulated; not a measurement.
{"conductor": "Mo3Si (A15)", "space_group": "Pm-3n (223)", "shape": "a free-standing (100) film with both faces ending in Mo and Si", "atoms_in_the_bare_cut's_repeat": "Mo2Si", "nominal_thickness_nm_at_r²SCAN's_lattice": 0.18, "series": ["The (100) films of Mo3Si (A15) with both faces ending in Mo and Si"], "about": "The ballistic conductance counts the channels that are open along the current, with the atoms at rest. It's the most that this perfect periodic structure could pass, with ideal contacts, and isn't a resistivity: a real line conducts far less once it's longer than a mean free path, and roughness can scatter its surface's states most.", "method": "Plane-wave PAW DFT in VASP, in r²SCAN, PBEsol, RPBE and PBEsol+SOC, at 450 eV, with the datasets Si and Mo_pv, about 15 Å of vacuum and no dipole correction. The structure is r²SCAN's, and in PBEsol and RPBE it's scaled evenly to that method's own bulk volume, without being relaxed again. PBEsol+SOC adds spin–orbit coupling to PBEsol's converged potential, without further self-consistency. The self-consistent run, which gives the work function, has a Gaussian smearing of 0.06 eV, and k-points that span 60 Å or more. In its fixed potential we took the bands and their slopes at 536 k-points in r²SCAN, on a mesh that is 3 times as fine near the Fermi level. Our own script then continued each level linearly across its cell of that mesh, found the chemical potential at 300 K, and averaged the number of open channels over the electrons' energies. The bulk's values are calculated likewise, along the same direction. The nominal thickness is that of a layer that holds the conductor's atoms at the bulk's mean volume for an atom. The excess energy is at 0 K, over as much of the bulk crystal as its atoms make, with the rest as diamond Si. That is a lower bound, as the conductor may form a richer compound before it can stand beside that element. 1 fΩ m² is 10⁻¹⁵ Ω m², and one quantum is 77.5 µS.", "structure_found_by": "It's a flat cut through the crystal. It keeps r²SCAN's bulk lattice along its plane, in the shortest repeat. PBEsol relaxed all its atoms, both as cut and from a shaken start with no symmetry. The shaken one ended 0.258 eV lower, and r²SCAN then relaxed that. Longer repeats and other packings weren't searched, so it needn't be the lowest form, and a real film might reconstruct or break up. r²SCAN's relaxation has 0.1 eV of smearing, and k-points that span 40 Å or more. With those it also tried a start with parallel moments and one with mixed signs. The cell is 0.042 eV lower with moments, so it was relaxed again with them, and the other methods start from those. Each method's final run also started from larger moments, whose state is taken, with no further relaxation, if it's over 3 meV lower. Another magnetic order may be lower still.", "tests": "Our sums gave free electrons' exact conductance within 1% in one, two and three dimensions, but they can miscount at a node or a small gap, usually upwards, unless the mesh there is very fine. Several metals' bulk conductances are within about 1% of those that a second code, our DFT code, gave by another method, and CoSi's and CuAl2's within 3%. A finer mesh moved most tested bulks' by at most about 1%. In seven films, of Cu, Ru, Mo, NiAl, MoP, CoSi and NbAs, a cutoff of 600 eV, 5 Å more vacuum, denser k-points or a finer mesh for the bands moved r²SCAN's conductance by at most 1.1%, its excess energy by 0.4% and its work function by 0.03 eV (0.7%). ", "lab_check": "The conductance hasn't been checked against measurements. The work functions missed our check, on 24 clean faces of ten elements, in films of 1.5 nm or more, against Derry, Kern and Worth's recommended values (as arXiv:1902.07811 quotes them). On average r²SCAN's were 0.28 eV (5.9%) off, PBEsol's 0.20 eV (4.2%) and RPBE's 0.41 eV (8.7%), mostly too low, where our mark was 5%. Their changes between faces were 38 to 43% off, against a mark of 35%, though about 89% had the right sign.", "doubts": ["Some of these results are doubtful; see the notes after them."], "results": {"r²SCAN": {"ballistic_conductance_along": {"[010]": {"in_quanta_of_2e2_over_h_per_nm_of_width": 0.0323, "per_area_of_the_cross_section_per_fOhm_m2": 0.0136, "the_bulk's_per_fOhm_m2": 0.826, "over_the_bulk's": 0.0165, "quanta_with_the_chemical_potential_shifted_by_eV": {"-0.2": 0.824, "-0.1": 0.247, "+0.1": 0.247, "+0.2": 0.88}, "percent_in_the_up_spin": 48, "conductivity_over_the_bulk's_if_all_states_had_one_lifetime": 0.0045}, "[001]": {"per_area_of_the_cross_section_per_fOhm_m2": 0.0361, "the_bulk's_per_fOhm_m2": 0.826, "over_the_bulk's": 0.0437, "quanta_with_the_chemical_potential_shifted_by_eV": {"-0.2": 2.11, "-0.1": 0.61, "+0.1": 0.698, "+0.2": 2.85}, "percent_in_the_up_spin": 47}}, "density_of_states_at_the_chemical_potential_per_eV_and_atom_of_the_conductor": 0.0296, "the_bulk's_density_of_states": 0.44, "work_function_eV": 4.04, "excess_energy_eV_per_atom": 2.665, "excess_energy_per_nominal_surface_J_m2": 2.68, "moments_in_the_atoms'_spheres_muB": {"least": -1.4, "most": 1.4, "sum": 0.0}}, "PBEsol": {"lengths_scaled_by": 0.9942, "ballistic_conductance_along": {"[010]": {"in_quanta_of_2e2_over_h_per_nm_of_width": 0.942, "per_area_of_the_cross_section_per_fOhm_m2": 0.4, "the_bulk's_per_fOhm_m2": 0.81, "over_the_bulk's": 0.494, "quanta_with_the_chemical_potential_shifted_by_eV": {"-0.2": 1.6, "-0.1": 1.06, "+0.1": 2.22, "+0.2": 2.9}, "conductivity_over_the_bulk's_if_all_states_had_one_lifetime": 0.236}, "[001]": {"in_quanta_of_2e2_over_h_per_nm_of_width": 1.22, "per_area_of_the_cross_section_per_fOhm_m2": 0.517, "the_bulk's_per_fOhm_m2": 0.81, "over_the_bulk's": 0.637, "quanta_with_the_chemical_potential_shifted_by_eV": {"-0.2": 3.37, "-0.1": 2.07, "+0.1": 1.91, "+0.2": 3.6}}}, "density_of_states_at_the_chemical_potential_per_eV_and_atom_of_the_conductor": 0.525, "the_bulk's_density_of_states": 0.448, "work_function_eV": 4.15, "excess_energy_eV_per_atom": 2.824, "excess_energy_per_nominal_surface_J_m2": 2.87, "moments_in_the_atoms'_spheres_muB": "none"}, "RPBE": {"lengths_scaled_by": 1.0074, "ballistic_conductance_along": {"[010]": {"in_quanta_of_2e2_over_h_per_nm_of_width": 0.221, "per_area_of_the_cross_section_per_fOhm_m2": 0.0928, "the_bulk's_per_fOhm_m2": 0.804, "over_the_bulk's": 0.115, "quanta_with_the_chemical_potential_shifted_by_eV": {"-0.2": 1.22, "-0.1": 0.621, "+0.1": 1.0, "+0.2": 2.32}, "percent_in_the_up_spin": 51, "conductivity_over_the_bulk's_if_all_states_had_one_lifetime": 0.0368}, "[001]": {"per_area_of_the_cross_section_per_fOhm_m2": 0.216, "the_bulk's_per_fOhm_m2": 0.804, "over_the_bulk's": 0.269, "quanta_with_the_chemical_potential_shifted_by_eV": {"-0.2": 2.92, "-0.1": 1.42, "+0.1": 1.65, "+0.2": 3.51}, "percent_in_the_up_spin": 50}}, "density_of_states_at_the_chemical_potential_per_eV_and_atom_of_the_conductor": 0.195, "the_bulk's_density_of_states": 0.475, "work_function_eV": 3.91, "excess_energy_eV_per_atom": 2.365, "excess_energy_per_nominal_surface_J_m2": 2.34, "moments_in_the_atoms'_spheres_muB": {"least": -0.81, "most": 0.81, "sum": 0.0}}, "PBEsol+SOC": {"lengths_scaled_by": 0.9942, "ballistic_conductance_along": {"[010]": {"in_quanta_of_2e2_over_h_per_nm_of_width": 0.878, "per_area_of_the_cross_section_per_fOhm_m2": 0.373, "the_bulk's_per_fOhm_m2": 0.805, "over_the_bulk's": 0.464, "quanta_with_the_chemical_potential_shifted_by_eV": {"-0.2": 1.59, "-0.1": 1.01, "+0.1": 2.14, "+0.2": 2.74}, "conductivity_over_the_bulk's_if_all_states_had_one_lifetime": 0.211}, "[001]": {"in_quanta_of_2e2_over_h_per_nm_of_width": 1.09, "per_area_of_the_cross_section_per_fOhm_m2": 0.465, "the_bulk's_per_fOhm_m2": 0.805, "over_the_bulk's": 0.577, "quanta_with_the_chemical_potential_shifted_by_eV": {"-0.2": 3.37, "-0.1": 1.98, "+0.1": 1.85, "+0.2": 3.55}}}, "density_of_states_at_the_chemical_potential_per_eV_and_atom_of_the_conductor": 0.52, "the_bulk's_density_of_states": 0.446}}, "agreement_on_the_conductance_per_area": {"[010]": {"range_across_methods_as_percent_of_their_mean": 176, "it_is": "below the bulk's in every method"}, "[001]": {"range_across_methods_as_percent_of_their_mean": 156, "it_is": "below the bulk's in every method"}}, "inside_the_film": {"about": "In r²SCAN. The shares of the conductance along [010] weigh each state by its projections on the atoms' spheres, which favour d orbitals.", "layers": 1, "percent_of_the_conductance_by_layer_from_the_top": [["Mo2Si", 100.0]]}, "structure_in_r²SCAN": {"repeat_A": [[4.8891, 0.0, 0.0], [0.0, 4.8891, 0.0]], "currents'_directions": {"[010]": [1.0, 0.0, 0.0], "[001]": [0.0, 1.0, 0.0]}, "atoms_A": [["Mo", 6.45, 4.679, 7.939], ["Mo", 3.407, 5.082, 6.982], ["Si", 2.48, 2.436, 7.454]], "their_moments_muB": [-1.4, 1.4, 0.0]}, "notes_on_the_results": {"doubts": ["An atom moved by 0.6 Å from the ideal cut, so this has partly rebuilt itself, and may no longer have the named faces or the crystal's packing.", "It has moments in r²SCAN, unlike the bulk in these runs. r²SCAN tends to overestimate a metal's moments, so they may be too large or spurious.", "The methods differ by over half on the largest moment, which is part of their spread.", "In r²SCAN it has a gap, so only thermal carriers conduct, and their number is very unsure, as these functionals usually underestimate gaps. The work function is then counted from within that gap.", "In PBEsol, RPBE and PBEsol+SOC the conductance changes by over half within 0.1 eV of the chemical potential, so a small error in the levels would move it much."]}, "run_times": ["r²SCAN relaxation of a bulk crystal, in VASP, 4 runs (2 to 8 atoms): 14 to 105 s each on 16 vCPUs (AMD EPYC, Intel Xeon).", "r²SCAN bands of a bulk crystal, in VASP (8 atoms): 217 s on 32 vCPUs (Intel Xeon).", "PBEsol relaxation of a bulk crystal, in VASP, 4 runs (2 to 8 atoms): 5 to 57 s each on 16 vCPUs (AMD EPYC, Intel Xeon).", "PBEsol bands of a bulk crystal, in VASP (8 atoms): 180 s on 32 vCPUs (AMD EPYC).", "RPBE relaxation of a bulk crystal, in VASP, 4 runs (2 to 8 atoms): 10 to 67 s each on 16 vCPUs (AMD EPYC, Intel Xeon).", "RPBE bands of a bulk crystal, in VASP (8 atoms): 150 s on 32 vCPUs (AMD EPYC).", "PBEsol bands with spin–orbit coupling of a bulk crystal, in VASP (8 atoms): 660 s on 32 vCPUs (AMD EPYC).", "PBEsol relaxation of a film, in VASP, 2 runs (3 atoms): 80 to 296 s each on 16 vCPUs (AMD EPYC).", "r²SCAN relaxation of a film, in VASP, 2 runs (3 atoms): 1,178 to 1,754 s each on 16 vCPUs (AMD EPYC, Intel Xeon).", "r²SCAN single point of a film, in VASP, 3 runs (3 atoms): 275 to 1,082 s each on 16 vCPUs (AMD EPYC, Intel Xeon).", "r²SCAN relaxation of a film, in VASP, which ended unfinished, 2 runs (3 atoms): 1,095 to 1,447 s each on 16 vCPUs (AMD EPYC).", "r²SCAN bands of a film, in VASP (3 atoms): 2,133 s on 16 vCPUs (AMD EPYC).", "r²SCAN single point of a bulk crystal, in VASP, 2 runs (2 to 8 atoms): 27 to 577 s each on 16 vCPUs (AMD EPYC).", "PBEsol bands of a film, in VASP (3 atoms): 1,034 s on 16 vCPUs (AMD EPYC).", "PBEsol single point of a film, in VASP (3 atoms): 193 s on 16 vCPUs (Intel Xeon).", "PBEsol single point of a bulk crystal, in VASP, 2 runs (2 to 8 atoms): 9 to 107 s each on 16 vCPUs (AMD EPYC, Intel Xeon).", "RPBE bands of a film, in VASP (3 atoms): 747 s on 16 vCPUs (Intel Xeon).", "RPBE single point of a film, in VASP (3 atoms): 159 s on 16 vCPUs (Intel Xeon).", "RPBE single point of a bulk crystal, in VASP, 2 runs (2 to 8 atoms): 9 to 82 s each on 16 vCPUs (AMD EPYC, Intel Xeon).", "PBEsol bands with spin–orbit coupling of a film, in VASP (3 atoms): 3,213 s on 16 vCPUs (AMD EPYC)."]}